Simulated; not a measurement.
{"reaction": "[HfF₃(H₂O)₅]⁺ + F⁻ ⇌ [HfF₄(H₂O)₄] + H₂O", "what": "Binding of F⁻, to give Hf(IV) with 4 × fluoride, at a net charge of 0", "ligand": {"name": "fluoride", "as_a_neutral_molecule": "HF", "SMILES_without_its_movable_protons,_and_with_its_donors_numbered": "[F-:1]"}, "about": "An equilibrium in water at 25 °C and infinite dilution, of the sort that decides what wet etches, cleans and polishes dissolve and keep in solution. A complex here has one central atom, and is given in its lowest form found, with whatever number of bound waters that has. Ions and ligands are crossed to fill series, so many of these species would really precipitate, polymerise or react further, or form too slowly to be seen, and none of that is considered.", "series": ["Binding of F⁻, to give M(IV) with 4 × fluoride, at a net charge of 0", "Binding of L, with a charge of −1, to give Hf(IV) with 4 × L, at a net charge of 0", "Binding of F⁻, to give Hf(IV) with n × fluoride, at a net charge of +4 − n"], "method": {"solvent": "There are two models of the water, both inside a continuum. The fuller one gives each solute 12 explicit outer waters, beyond any that are bound to its centre. The other has no outer waters. The continuum has no hydrogen bonds, and hydrates small or highly charged ions too weakly, so without outer waters a reaction that neutralises charge is often too favourable by many powers of ten.", "structures": "The learned potential OrbMol-v2, with a cheap continuum and corrections from DFT, searched the number of bound waters, the donors, the protons' places, the shape and the conformation. The lowest forms were then relaxed in B3LYP-D4 by PySCF, in C-PCM water with SMD's radii, with def2-SVP on H to F, def2-TZVP on heavier atoms (less the main groups' f functions), and diffuse functions on N, chalcogens and halogens. They were ranked by their free energy in ωB97M-V, the main method, less 8 kJ/mol for each bound water, which is our estimate of its gain from outer waters. The lowest was given outer waters, as were any close second and any likely form with one or two more bound waters, which may last only among outer ones. The lowest of those was then taken, by that method and the potential's vibrations, or by DFT's own where those were in doubt. It's used in every method. The model with no outer waters uses the form from which that cluster was begun, which needn't be its own lowest. Except under its clusters, a species is described below as it is with no outer waters.", "outer_waters": "The learned potential searched about 250 arrangements of the outer waters on that form, and B3LYP-D4 relaxed the whole of the likeliest cluster in which the solute keeps its protons and ligands. Its vibrations are from one-sided differences of DFT's forces, less the potential's estimate of their anharmonic error. A solute X has the chemical potential of X(H₂O)₁₂, less that of (H₂O)₁₂ at a twelfth of the liquid's concentration. One minimum so stands for the liquid's many arrangements. Bound waters may come off as it relaxes, which leaves more than 12 outer ones, and those further ones are subtracted at water's own chemical potential. The solute's conformation isn't searched again among the waters, so it may keep an inner hydrogen bond that they would really open. A free ligand, or an ion with only water's ligands, usually has the mean of two or three independent searches. Any CCSD(T) value with outer waters is ωB97M-V's, plus what CCSD(T) changes in the reaction without them, in which each proton is for this counted as H₃O⁺ less H₂O. There is none if a species has another form among the waters.", "free_energies": "All methods share the terms for nuclear motion: a rigid rotor with B3LYP-D4's unscaled harmonic vibrations, from differences of its forces, with Grimme's free-rotor entropy for modes under about 100 cm⁻¹. Small imaginary wavenumbers, which waters' nearly free turns often give, count as real. The terms include the spin's multiplicity and the symmetry number, which for a complex and its clusters is that of its donors on the nearest ideal polyhedron, halved if it's chiral and its ligand isn't. A linear complex has the whole molecule's, if that is larger. Other forms, conformers and orbital degeneracy aren't counted. Solutes are at 1 mol/L, and water is the pure liquid.", "stand_ins": "So it searched again, with a closed-shell element standing in for the centre, for the outer waters of [HfF₃(H₂O)₅]⁺, and for the outer waters of [HfF₄(H₂O)₄]. DFT relaxed both results with the real element, and the second was taken if it was clearly lower or a new form.", "energies": "Final energies are single points by PySCF, in the def2-TZVPD basis with density fitting, in SMD's continuum of water at 25 °C, with SMD18's radii for Br and I and at least 2 Å for each metal. Elements past Kr have def2's scalar-relativistic core potentials, and there is no other relativity, no spin–orbit coupling and no counterpoise correction. The second continuum is C-PCM, with 1.2 times the van der Waals radii (1.32 Å for H, and at least 2.4 Å for metals) and no surface tensions. The values in a vacuum are on the same structures. There most ions with two or more negative charges don't bind their last electrons, which only the basis holds in. CCSD(T) is a composite estimate of its basis limit in a vacuum, with ωB97M-V's solvation energy added: Hartree–Fock in quadruple zeta, MP2's correlation extrapolated from triple and quadruple zeta (both by PySCF), and Psi4's DLPNO-CCSD(T) less its local MP2 in triple zeta, with its normal cut-offs, but for a tight one on pairs and looser ones on triples. The bases are jun-cc-pV(n+d)Z for H, B to F and Al to Cl, cc-pwCVnZ for the d block, and aug-cc-pwCVnZ less its highest diffuse shell for the heavier p block, with core potentials from Cu on. The d block's outer cores and the heavier p block's d shells are correlated, and other cores are frozen. On 14 small reactions of ours, the local approximation was 0.014 eV (0.6% of their mean size) from canonical CCSD(T) on average, and at most 0.04 eV (3%), and bound every complex a little too weakly.", "water": "With outer waters, a water molecule's chemical potential is the step from (H₂O)₁₂ to (H₂O)₁₃, by the means of about 16 searches of each. Without them, it's that of one molecule in the continuum, at 55.34 mol/L.", "properties": "Charges, spins and Wiberg's bond orders are of ωB97M-V's orbitals in SMD, in intrinsic atomic orbitals that are built on the free atoms' Hartree–Fock orbitals. The frontier levels are that calculation's too, where the lowest empty one is often a diffuse state, and the dipole is about the centre of mass.", "tests": "Of 464 species that were searched again with twice the starts, 13 came out over 14 kJ/mol lower with outer waters, which is 2.5 powers of ten in a constant, and 13 as much higher. The largest fall was 25 kJ/mol. Of 925 searches of outer waters on ions that had several, 1 ended over 25 kJ/mol above their middle one, or the lower of two. Such a stray is left out, but wouldn't be noticed in a complex with a ligand, which nearly always has only one. In 189 reactions with no outer waters, ωB97M-V/def2-QZVPPD was 2.9 kJ/mol from the main method on average (4.2% of their free energies' mean size). In 189 reactions with no outer waters, ωB97M-V by Psi4 was 0.9 kJ/mol from the main method on average (1.3% of their free energies' mean size).", "runs": "The runs below include those on rival forms, whose warnings needn't apply to the forms that are used."}, "doubts": ["Some of these results are doubtful; see the notes after them."], "results": [{"model": "with 12 outer waters", "equation": "[HfF₃(H₂O)₅]⁺ + F⁻ ⇌ [HfF₄(H₂O)₄] + H₂O", "known_error": "Against 553 binding constants that were measured, or follow from measured constants, ωB97M-V's values with 12 outer waters were 2.5 powers of ten off on average (50% of their mean size), with a mean error of +1.8. The other methods' average misses were: PBE0-D3(BJ) 3.3, r²SCAN-D4 2.9, CCSD(T) 2.5 (on 131). Between like-charged cases that differ only in the ion or the ligand, the 2741 changes were off by 67% of their measured mean size, and 92% of the 1754 of a power of ten or more had the right sign. Within one oxidation state, the 2708 changes were off by 67% of their measured mean size, and 92% of the 1736 of a power of ten or more had the right sign. The check of ωB97M-V, whose marks were 2 powers of ten, 50% and 85%, was missed. For the 270 with a ligand that we class, like this one, as binding by one donor, the mean error was +0.3, with a standard deviation of 1.9. For the 47 with this case's charges, the mean error was +0.0, with a standard deviation of 2.1. For the 44 with this ligand, the mean error was +0.1, with a standard deviation of 1.5. Too few have this ion to give an error for those.", "scatter": "Independent searches of one solute's outer waters scatter by about 6 kJ/mol, which here is a standard deviation of about 1.5 in the value.", "log₁₀ K of binding": {"ωB97M-V": 3.8, "PBE0-D3(BJ)": 3.3, "r²SCAN-D4": 3.5, "CCSD(T)": 5.6}, "agreement": "The 4 methods agree in sign, and span 2.3, or 61% of ωB97M-V's value. They share the structures and the model of the water, whose errors aren't in that spread."}, {"model": "with no outer waters", "equation": "[HfF₃(H₂O)₅]⁺ + F⁻ ⇌ [HfF₄(H₂O)₄] + H₂O", "known_error": "Against 553 binding constants that were measured, or follow from measured constants, ωB97M-V's values with no outer waters were 9.3 powers of ten off on average (185% of their mean size), with a mean error of +9.3. The other methods' average misses were: PBE0-D3(BJ) 10.0, r²SCAN-D4 10.1, LC-ωPBE-D3(BJ) 10.4, CCSD(T) 9.1 (on 188). Between like-charged cases that differ only in the ion or the ligand, the 2741 changes were off by 121% of their measured mean size, and 93% of the 1754 of a power of ten or more had the right sign. Within one oxidation state, the 2708 changes were off by 120% of their measured mean size, and 93% of the 1736 of a power of ten or more had the right sign. The check of ωB97M-V, whose marks were 2 powers of ten, 50% and 85%, was missed. For the 270 with a ligand that we class, like this one, as binding by one donor, the mean error was +6.9, with a standard deviation of 5.1. For the 47 with this case's charges, the mean error was +7.4, with a standard deviation of 4.2. For the 44 with this ligand, the mean error was +14.4, with a standard deviation of 3.7. Too few have this ion to give an error for those.", "log₁₀ K of binding": {"ωB97M-V": 19.4, "PBE0-D3(BJ)": 19.4, "r²SCAN-D4": 20.5, "LC-ωPBE-D3(BJ)": 18.6, "CCSD(T)": 21.2}, "agreement": "The 5 methods agree in sign, and span 2.6, or 13% of ωB97M-V's value. They share the structures and the model of the water, whose errors aren't in that spread.", "in_another_continuum": {"ωB97M-V in C-PCM": 22.4}}], "free_energy's_parts_kJ_per_mol": {"ωB97M-V energy in a vacuum": -661.6, "ωB97M-V SMD solvation": 551.5, "B3LYP-D4 nuclear motion, with spin and symmetry": -0.8, "total with no outer waters": -110.9, "ωB97M-V change to the model with outer waters": 89.0, "total with 12 outer waters": -21.9}, "species": [{"species": "[HfF₃(H₂O)₅]⁺", "spin": "singlet", "coordination_number": 8, "shape": "dodecahedral", "bonds_to_the_centre": [{"donor": "F", "B3LYP-D4_lengths_Å": [1.987, 2.007, 2.01], "ωB97M-V_bond_orders": [0.68, 0.63, 0.63]}, {"donor": "H₂O", "B3LYP-D4_lengths_Å": [2.29, 2.318, 2.344, 2.357, 2.357], "ωB97M-V_bond_orders": [0.34, 0.34, 0.31, 0.3, 0.3]}], "ωB97M-V_charges_e": {"Hf": 1.84, "F, on average": -0.59, "H₂O, on average": 0.19}, "most_positive_proton": {"on": "O", "ωB97M-V_charge_e": 0.443, "B3LYP-D4_bond_length_Å": 0.972}, "ωB97M-V_levels_eV": {"highest filled": -12.275, "lowest empty": 0.515}, "ωB97M-V_dipole_D": 8.19, "ωB97M-V_SMD_solvation_energy_kJ_per_mol": -367.4, "CCSD_T1_diagnostic": 0.0133, "B3LYP-D4_zero_point_energy_kJ_per_mol": 340.2, "symmetry_number": 1, "searched": {"relaxations by the learned potential": 352, "constitutions ranked by DFT": 17, "forms that DFT began to relax": 10}, "other_forms": [{"form": "[HfF₃(H₂O)₄]⁺", "spin": "singlet", "shape": "capped trigonal prismatic", "donors": {"F": 3, "H₂O": 4}, "free_energy_above_it_with_no_outer_waters_kJ_per_mol": {"ωB97M-V": 3.4, "PBE0-D3(BJ)": -4.8, "r²SCAN-D4": 3.7, "LC-ωPBE-D3(BJ)": -4.2}}, {"form": "[HfF₃(H₂O)₃]⁺", "spin": "singlet", "shape": "octahedral", "donors": {"F": 3, "H₂O": 3}, "free_energy_above_it_with_no_outer_waters_kJ_per_mol": {"ωB97M-V": 1.0, "PBE0-D3(BJ)": -12.1, "r²SCAN-D4": 3.7, "LC-ωPBE-D3(BJ)": -13.2}}], "its_clusters_with_outer_waters": [{"hydrogen_bonds_given_to_the_outer_waters": 8, "hydrogen_bonds_taken_from_them": 4, "ωB97M-V_charge_on_them_e": 0.39, "B3LYP-D4_bonds_to_the_centre_Å": {"F": [2.024, 2.03, 2.037], "H₂O": [2.255, 2.272, 2.293, 2.332, 2.379]}, "ωB97M-V_chemical_potential_less_that_with_no_outer_waters_kJ_per_mol": -36.2}]}, {"species": "F⁻", "spin": "singlet", "ωB97M-V_most_negative_donor's_charge_e": -1.0, "ωB97M-V_levels_eV": {"highest filled": -10.196, "lowest empty": 3.901}, "ωB97M-V_dipole_D": 0.0, "ωB97M-V_SMD_solvation_energy_kJ_per_mol": -358.7, "CCSD_T1_diagnostic": 0.0207, "B3LYP-D4_zero_point_energy_kJ_per_mol": 0.0, "symmetry_number": 1, "its_clusters_with_outer_waters": [{"hydrogen_bonds_given_to_the_outer_waters": 0, "hydrogen_bonds_taken_from_them": 5, "ωB97M-V_charge_on_them_e": -0.36, "ωB97M-V_chemical_potential_less_that_with_no_outer_waters_kJ_per_mol": -73.5}, {"hydrogen_bonds_given_to_the_outer_waters": 0, "hydrogen_bonds_taken_from_them": 4, "ωB97M-V_charge_on_them_e": -0.35, "ωB97M-V_chemical_potential_less_that_with_no_outer_waters_kJ_per_mol": -68.4}, {"hydrogen_bonds_given_to_the_outer_waters": 0, "hydrogen_bonds_taken_from_them": 4, "ωB97M-V_charge_on_them_e": -0.33, "ωB97M-V_chemical_potential_less_that_with_no_outer_waters_kJ_per_mol": -70.5}]}, {"species": "[HfF₄(H₂O)₄]", "spin": "singlet", "coordination_number": 8, "shape": "dodecahedral", "bonds_to_the_centre": [{"donor": "F", "B3LYP-D4_lengths_Å": [2.015, 2.017, 2.017, 2.019], "ωB97M-V_bond_orders": [0.61, 0.61, 0.61, 0.61]}, {"donor": "H₂O", "B3LYP-D4_lengths_Å": [2.382, 2.383, 2.407, 2.407], "ωB97M-V_bond_orders": [0.28, 0.28, 0.27, 0.27]}], "ωB97M-V_charges_e": {"Hf": 1.83, "F, on average": -0.62, "H₂O, on average": 0.16}, "most_positive_proton": {"on": "O", "ωB97M-V_charge_e": 0.431, "B3LYP-D4_bond_length_Å": 0.971}, "ωB97M-V_levels_eV": {"highest filled": -11.89, "lowest empty": 0.645}, "ωB97M-V_dipole_D": 4.36, "ωB97M-V_SMD_solvation_energy_kJ_per_mol": -143.8, "CCSD_T1_diagnostic": 0.0136, "B3LYP-D4_zero_point_energy_kJ_per_mol": 278.4, "symmetry_number": 4, "searched": {"relaxations by the learned potential": 352, "constitutions ranked by DFT": 16, "forms that DFT began to relax": 9}, "other_forms": [{"form": "[HfF₄(H₂O)₂]", "spin": "singlet", "shape": "octahedral", "donors": {"F": 4, "H₂O": 2}, "free_energy_above_it_with_no_outer_waters_kJ_per_mol": {"ωB97M-V": -26.5, "PBE0-D3(BJ)": -40.1, "r²SCAN-D4": -24.0, "LC-ωPBE-D3(BJ)": -41.8}}, {"form": "[HfF₄(H₂O)₃]", "spin": "singlet", "shape": "capped trigonal prismatic", "donors": {"F": 4, "H₂O": 3}, "free_energy_above_it_with_no_outer_waters_kJ_per_mol": {"ωB97M-V": -11.1, "PBE0-D3(BJ)": -18.6, "r²SCAN-D4": -10.6, "LC-ωPBE-D3(BJ)": -18.8}}], "B3LYP-D4_harmonic_wavenumbers_cm⁻¹": "66 94 110 118 138 141 146 151 167 170 174 205 210 218 219 228 232 262 269 279 284 423 443 464 466 472 474 478 527 568 575 598 602 1560 1562 1570 1571 3747 3751 3752 3753 3825 3828 3830 3831", "B3LYP-D4_atoms_Å": "Hf 0.000 0.000 0.000; F -1.912 -0.587 0.276; F 1.757 -0.578 -0.801; F -0.522 1.589 -1.128; F 0.534 -0.538 1.869; O -0.895 1.669 1.487; O 1.626 1.659 0.534; O -0.034 -2.406 -0.069; O -0.580 -0.792 -2.171; H -1.196 1.320 2.341; H -1.647 2.163 1.122; H 1.325 2.246 1.248; H 2.475 1.295 0.831; H 0.784 -2.833 0.234; H -0.745 -2.780 0.475; H -1.377 -0.381 -2.542; H -0.738 -1.750 -2.193", "forms_compared_with_outer_waters": {"about": "Each is from its own search, and as DFT left it. Their free energies are by ωB97M-V and B3LYP-D4's vibrations, since the learned potential's were in doubt here.", "forms": [{"form": "[HfF₄(H₂O)₄]", "spin": "singlet", "shape": "dodecahedral", "donors": {"F": 4, "H₂O": 4}, "free_energy_kJ_per_mol": 0}, {"form": "[HfF₄(H₂O)₂]", "spin": "singlet", "shape": "octahedral", "donors": {"F": 4, "H₂O": 2}, "free_energy_kJ_per_mol": 8}]}, "its_clusters_with_outer_waters": [{"hydrogen_bonds_given_to_the_outer_waters": 5, "hydrogen_bonds_taken_from_them": 6, "ωB97M-V_charge_on_them_e": 0.11, "B3LYP-D4_bonds_to_the_centre_Å": {"F": [2.035, 2.039, 2.058, 2.059], "H₂O": [2.328, 2.331, 2.345, 2.356]}, "ωB97M-V_chemical_potential_less_that_with_no_outer_waters_kJ_per_mol": -27.1}], "the_first_cluster's_B3LYP-D4_atoms_Å": "Hf 0.000 0.000 0.000; F -1.742 -0.743 0.745; F 1.489 -0.375 -1.370; F -0.781 1.728 -0.800; F 1.181 -0.764 1.476; O -0.598 1.293 1.862; O 1.581 1.671 0.360; O 0.007 -2.327 -0.365; O -1.181 -0.550 -1.933; H 0.134 1.818 2.220; H -0.995 0.783 2.610; H 1.859 2.208 -0.437; H 2.406 1.364 0.794; H 0.879 -2.814 -0.282; H -0.611 -2.777 0.231; H -0.921 -0.105 -2.793; H -1.088 -1.503 -2.089; O 3.386 -2.757 -4.296; H 2.964 -1.862 -4.264; H 4.088 -2.681 -4.960; O 2.262 -3.717 -0.147; H 2.604 -3.689 0.759; H 3.024 -3.430 -0.720; O -0.559 4.296 0.264; H 0.394 4.468 0.291; H -0.623 3.366 -0.032; O 4.155 -0.224 -1.003; H 3.178 -0.270 -1.105; H 4.267 0.004 -0.058; O 4.337 -2.916 -1.692; H 4.397 -1.968 -1.432; H 4.037 -2.894 -2.632; O -2.006 -0.434 3.429; H -2.063 -0.825 2.532; H -1.502 -1.076 3.952; O 4.116 1.523 -3.109; H 4.959 1.825 -3.479; H 4.341 0.947 -2.337; O 2.168 -0.308 -3.976; H 2.875 0.371 -3.907; H 1.885 -0.417 -3.042; O -0.462 0.602 -4.253; H -0.408 1.549 -3.991; H 0.478 0.321 -4.326; O 3.629 0.314 1.696; H 2.838 -0.248 1.843; H 3.941 0.581 2.574; O 2.307 3.152 -1.754; H 1.498 3.213 -2.307; H 2.958 2.648 -2.294; O -0.180 3.076 -3.043; H -0.706 3.876 -3.191; H -0.528 2.671 -2.217"}], "notes_on_the_results": {"doubts": ["[HfF₃(H₂O)₅]⁺: It has an imaginary wavenumber of 104i cm⁻¹, which was counted as real, so it may not be a minimum."]}, "run_times": ["a search by a learned potential (OrbMol-v2, with a cheap continuum), with single points by B3LYP-D4 in C-PCM water in PySCF, 3 runs (3 to 22 atoms): 18 to 261 s each on 8 vCPUs (AMD EPYC, Intel Xeon).", "relaxation of the likeliest forms by B3LYP-D4 in C-PCM water, in PySCF, 4 runs (17 to 22 atoms): 265 to 748 s each on 8 vCPUs (AMD EPYC, Intel Xeon).", "a search by a learned potential (OrbMol-v2, with a cheap continuum), with single points and forces by B3LYP-D4 in C-PCM water in PySCF, 2 runs (17 to 22 atoms): 265 to 436 s each on 8 vCPUs (AMD EPYC).", "relaxation of the likeliest forms by B3LYP-D4 in C-PCM water, in PySCF (3 atoms): 17 s on 4 vCPUs (AMD EPYC).", "vibrations by B3LYP-D4 in C-PCM water, in PySCF, 2 runs (3 to 11 atoms): 5 to 261 s each on 4 vCPUs (AMD EPYC).", "def2-TZVPD single points in PySCF, in four functionals in SMD water, and in ωB97M-V also in C-PCM and a vacuum, 11 runs (1 to 19 atoms): 8 to 525 s each on 4 vCPUs (AMD EPYC, Intel Xeon).", "vibrations by B3LYP-D4 in C-PCM water, in PySCF, 5 runs (13 to 19 atoms): 149 to 357 s each on 16 vCPUs (AMD EPYC, Intel Xeon).", "a search of outer waters by a learned potential (OrbMol-v2, with a cheap continuum), 6 runs (37 to 55 atoms): 409 to 973 s each on 32 vCPUs (AMD EPYC).", "relaxation with outer waters by B3LYP-D4 in C-PCM water, in PySCF, 9 runs (37 to 55 atoms): 219 to 999 s each on 16 vCPUs (AMD EPYC).", "a search of outer waters by a learned potential (OrbMol-v2, with a cheap continuum), with a closed-shell stand-in for the centre, 3 runs (47 to 55 atoms): 1,044 to 1,548 s each on 32 vCPUs (AMD EPYC, Intel Xeon).", "vibrations with outer waters by B3LYP-D4 in C-PCM water, in PySCF, 9 runs (37 to 55 atoms): 590 to 2,776 s each on 32 vCPUs (AMD EPYC, Intel Xeon).", "def2-TZVPD single points in PySCF, in three functionals in SMD water (55 atoms): 767 s on 32 vCPUs (AMD EPYC).", "single point by B3LYP-D4 in C-PCM water, in PySCF (1 atoms): 10 s on 4 vCPUs (AMD EPYC).", "def2-TZVPD single points in PySCF, in three functionals in SMD water, 3 runs (37 atoms): 510 to 528 s each on 8 vCPUs (AMD EPYC).", "def2-TZVPD single points in PySCF, in three functionals in SMD water, 2 runs (47 to 53 atoms): 687 to 1,307 s each on 16 vCPUs (AMD EPYC)."]}